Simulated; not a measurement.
{"series": "N going under Ir(111)", "what_changes": "the coverage", "about": "These values are gathered from the members' own records, and the series may have further members that aren't given here. A pair of members is compared in the methods that have both. The methods disagree on it if two put it in opposite orders, each by more than any stated margin, and it's otherwise too close to tell if one is within that margin. Signs are counted likewise. A percentage is null where the mean size is within the margin. Agreement between methods doesn't show that they're right.", "quantities": [{"quantity": "the shallow state's energy over that on the face, in eV", "methods_and_checks": ["Plane-wave PAW DFT in VASP 6.6.1, with its usual datasets at 450 eV. rev-vdW-DF2 made the structures, from the proposals of the learned potential PET-MAD. RPBE, BEEF-vdW and r²SCAN+rVV10 are single points on those, with all lengths scaled to each one's own lattice. The face is an ideal one, in a small cell with no other defect, and energies are electronic unless they say otherwise. The shallow zone is the first 2 to 3 Å under the face, and the deep one the next as many. The values are for one atom going under, while any others stay on the face. Our check against measurements, mostly quoted ones, had only lone atoms in pure metals, with no halogen and only two on a lattice site. It added the interstitials' zero-point energies. For the deepest H's energy against the enthalpy of solution in the bulk, in 14 cases (H), rev-vdW-DF2 was off by a mean 0.11 eV (24% of their mean size), and by 21% in the changes between them, which met our mark. The first figure is 42% in RPBE, 52% in BEEF-vdW and 23% in r²SCAN+rVV10. For the face's state against the deepest, beside the enthalpy of segregation, in 15 cases (C, S, Si and H), rev-vdW-DF2 was off by a mean 0.29 eV (23% of their mean size), and by 56% in the changes between them, which missed our mark. The first figure is 25% in RPBE, 25% in BEEF-vdW and 30% in r²SCAN+rVV10. Those on a lattice site were off by 0.70 eV (50%) and 0.75 eV (79%), against measurements that we had marked beforehand as weak. For the barriers against measured ones, most of which are of diffusion in the bulk and were set beside the inner hop's, in 15 cases (C, H, N and O), rev-vdW-DF2 was off by a mean 0.24 eV (18% of their mean size), and by 34% in the changes between them, which missed our mark. The first figure is 17% in RPBE, 19% in BEEF-vdW and 19% in r²SCAN+rVV10."], "members": [{"member": "1.7 on each nm²", "rev-vdW-DF2": 1.94, "RPBE": 2.0, "BEEF-vdW": 1.92, "r²SCAN+rVV10": 1.99}, {"member": "5.2 on each nm²", "note": "The state on the face isn't the lowest that was found. A structure with two guests bonded lies 0.39 eV lower, in rev-vdW-DF2 on the structures' mesh, and such structures weren't sought for themselves.", "rev-vdW-DF2": 1.83, "RPBE": 1.85, "BEEF-vdW": 1.78, "r²SCAN+rVV10": 1.83}, {"member": "10.3 on each nm²", "note": "The state on the face isn't the lowest that was found. A structure with two guests bonded lies 1.70 eV lower, in rev-vdW-DF2 on the structures' mesh, and such structures weren't sought for themselves.", "rev-vdW-DF2": 0.8, "RPBE": 0.88, "BEEF-vdW": 0.82, "r²SCAN+rVV10": 0.75}], "agreement": {"margin": 0.05, "all methods": {"on_each_member's_sign": {"agree": 3, "disagree": 0}, "on_each_pair's_order": {"agree": 3, "disagree": 0}}, "RPBE against rev-vdW-DF2": {"on_each_member's_sign": {"agree": 3, "disagree": 0}, "on_each_pair's_order": {"agree": 3, "disagree": 0}, "mean_difference": 0.0533, "mean_absolute_difference_as_percent_of_the_mean_size": 3.5, "mean_absolute_difference_in_changes_between_members_as_percent_of_their_mean_size": 5.3}, "BEEF-vdW against rev-vdW-DF2": {"on_each_member's_sign": {"agree": 3, "disagree": 0}, "on_each_pair's_order": {"agree": 3, "disagree": 0}, "mean_difference": -0.0167, "mean_absolute_difference_as_percent_of_the_mean_size": 2.0, "mean_absolute_difference_in_changes_between_members_as_percent_of_their_mean_size": 6.1}, "r²SCAN+rVV10 against rev-vdW-DF2": {"on_each_member's_sign": {"agree": 3, "disagree": 0}, "on_each_pair's_order": {"agree": 3, "disagree": 0}, "mean_difference": 0.0, "mean_absolute_difference_as_percent_of_the_mean_size": 2.2, "mean_absolute_difference_in_changes_between_members_as_percent_of_their_mean_size": 8.8}}}, {"quantity": "the deep state's energy over that on the face, in eV", "methods_and_checks": ["Plane-wave PAW DFT in VASP 6.6.1, with its usual datasets at 450 eV. rev-vdW-DF2 made the structures, from the proposals of the learned potential PET-MAD. RPBE, BEEF-vdW and r²SCAN+rVV10 are single points on those, with all lengths scaled to each one's own lattice. The face is an ideal one, in a small cell with no other defect, and energies are electronic unless they say otherwise. The shallow zone is the first 2 to 3 Å under the face, and the deep one the next as many. The values are for one atom going under, while any others stay on the face. Our check against measurements, mostly quoted ones, had only lone atoms in pure metals, with no halogen and only two on a lattice site. It added the interstitials' zero-point energies. For the deepest H's energy against the enthalpy of solution in the bulk, in 14 cases (H), rev-vdW-DF2 was off by a mean 0.11 eV (24% of their mean size), and by 21% in the changes between them, which met our mark. The first figure is 42% in RPBE, 52% in BEEF-vdW and 23% in r²SCAN+rVV10. For the face's state against the deepest, beside the enthalpy of segregation, in 15 cases (C, S, Si and H), rev-vdW-DF2 was off by a mean 0.29 eV (23% of their mean size), and by 56% in the changes between them, which missed our mark. The first figure is 25% in RPBE, 25% in BEEF-vdW and 30% in r²SCAN+rVV10. Those on a lattice site were off by 0.70 eV (50%) and 0.75 eV (79%), against measurements that we had marked beforehand as weak. For the barriers against measured ones, most of which are of diffusion in the bulk and were set beside the inner hop's, in 15 cases (C, H, N and O), rev-vdW-DF2 was off by a mean 0.24 eV (18% of their mean size), and by 34% in the changes between them, which missed our mark. The first figure is 17% in RPBE, 19% in BEEF-vdW and 19% in r²SCAN+rVV10."], "members": [{"member": "1.7 on each nm²", "rev-vdW-DF2": 3.04, "RPBE": 3.1, "BEEF-vdW": 3.02, "r²SCAN+rVV10": 3.13}, {"member": "5.2 on each nm²", "note": "The state on the face isn't the lowest that was found. A structure with two guests bonded lies 0.39 eV lower, in rev-vdW-DF2 on the structures' mesh, and such structures weren't sought for themselves.", "rev-vdW-DF2": 2.69, "RPBE": 2.73, "BEEF-vdW": 2.68, "r²SCAN+rVV10": 2.77}, {"member": "10.3 on each nm²", "note": "The state on the face isn't the lowest that was found. A structure with two guests bonded lies 1.70 eV lower, in rev-vdW-DF2 on the structures' mesh, and such structures weren't sought for themselves.", "rev-vdW-DF2": 1.64, "RPBE": 1.63, "BEEF-vdW": 1.6, "r²SCAN+rVV10": 1.64}], "agreement": {"margin": 0.05, "all methods": {"on_each_member's_sign": {"agree": 3, "disagree": 0}, "on_each_pair's_order": {"agree": 3, "disagree": 0}}, "RPBE against rev-vdW-DF2": {"on_each_member's_sign": {"agree": 3, "disagree": 0}, "on_each_pair's_order": {"agree": 3, "disagree": 0}, "mean_difference": 0.03, "mean_absolute_difference_as_percent_of_the_mean_size": 1.5, "mean_absolute_difference_in_changes_between_members_as_percent_of_their_mean_size": 5.0}, "BEEF-vdW against rev-vdW-DF2": {"on_each_member's_sign": {"agree": 3, "disagree": 0}, "on_each_pair's_order": {"agree": 3, "disagree": 0}, "mean_difference": -0.0233, "mean_absolute_difference_as_percent_of_the_mean_size": 0.9, "mean_absolute_difference_in_changes_between_members_as_percent_of_their_mean_size": 2.1}, "r²SCAN+rVV10 against rev-vdW-DF2": {"on_each_member's_sign": {"agree": 3, "disagree": 0}, "on_each_pair's_order": {"agree": 3, "disagree": 0}, "mean_difference": 0.0567, "mean_absolute_difference_as_percent_of_the_mean_size": 2.3, "mean_absolute_difference_in_changes_between_members_as_percent_of_their_mean_size": 6.4}}}, {"quantity": "the barrier from the face to the shallow state, in eV", "methods_and_checks": ["Plane-wave PAW DFT in VASP 6.6.1, with its usual datasets at 450 eV. rev-vdW-DF2 made the structures, from the proposals of the learned potential PET-MAD. RPBE, BEEF-vdW and r²SCAN+rVV10 are single points on those, with all lengths scaled to each one's own lattice. The face is an ideal one, in a small cell with no other defect, and energies are electronic unless they say otherwise. The shallow zone is the first 2 to 3 Å under the face, and the deep one the next as many. The values are for one atom going under, while any others stay on the face. Our check against measurements, mostly quoted ones, had only lone atoms in pure metals, with no halogen and only two on a lattice site. It added the interstitials' zero-point energies. For the deepest H's energy against the enthalpy of solution in the bulk, in 14 cases (H), rev-vdW-DF2 was off by a mean 0.11 eV (24% of their mean size), and by 21% in the changes between them, which met our mark. The first figure is 42% in RPBE, 52% in BEEF-vdW and 23% in r²SCAN+rVV10. For the face's state against the deepest, beside the enthalpy of segregation, in 15 cases (C, S, Si and H), rev-vdW-DF2 was off by a mean 0.29 eV (23% of their mean size), and by 56% in the changes between them, which missed our mark. The first figure is 25% in RPBE, 25% in BEEF-vdW and 30% in r²SCAN+rVV10. Those on a lattice site were off by 0.70 eV (50%) and 0.75 eV (79%), against measurements that we had marked beforehand as weak. For the barriers against measured ones, most of which are of diffusion in the bulk and were set beside the inner hop's, in 15 cases (C, H, N and O), rev-vdW-DF2 was off by a mean 0.24 eV (18% of their mean size), and by 34% in the changes between them, which missed our mark. The first figure is 17% in RPBE, 19% in BEEF-vdW and 19% in r²SCAN+rVV10."], "members": [{"member": "1.7 on each nm²", "rev-vdW-DF2": 2.06, "RPBE": 2.07, "BEEF-vdW": 2.03, "r²SCAN+rVV10": 2.11}, {"member": "5.2 on each nm²", "note": "The state on the face isn't the lowest that was found. A structure with two guests bonded lies 0.39 eV lower, in rev-vdW-DF2 on the structures' mesh, and such structures weren't sought for themselves.", "rev-vdW-DF2": 2.37, "RPBE": 2.27, "BEEF-vdW": 2.26, "r²SCAN+rVV10": 2.39}, {"member": "10.3 on each nm²", "note": "The state on the face isn't the lowest that was found. A structure with two guests bonded lies 1.70 eV lower, in rev-vdW-DF2 on the structures' mesh, and such structures weren't sought for themselves.", "rev-vdW-DF2": 2.69, "RPBE": 2.62, "BEEF-vdW": 2.55, "r²SCAN+rVV10": 2.78}], "agreement": {"margin": 0.05, "all methods": {"on_each_member's_sign": {"agree": 3, "disagree": 0}, "on_each_pair's_order": {"agree": 3, "disagree": 0}}, "RPBE against rev-vdW-DF2": {"on_each_member's_sign": {"agree": 3, "disagree": 0}, "on_each_pair's_order": {"agree": 3, "disagree": 0}, "mean_difference": -0.0533, "mean_absolute_difference_as_percent_of_the_mean_size": 2.5, "mean_absolute_difference_in_changes_between_members_as_percent_of_their_mean_size": 17.5}, "BEEF-vdW against rev-vdW-DF2": {"on_each_member's_sign": {"agree": 3, "disagree": 0}, "on_each_pair's_order": {"agree": 3, "disagree": 0}, "mean_difference": -0.0933, "mean_absolute_difference_as_percent_of_the_mean_size": 3.9, "mean_absolute_difference_in_changes_between_members_as_percent_of_their_mean_size": 17.5}, "r²SCAN+rVV10 against rev-vdW-DF2": {"on_each_member's_sign": {"agree": 3, "disagree": 0}, "on_each_pair's_order": {"agree": 3, "disagree": 0}, "mean_difference": 0.0533, "mean_absolute_difference_as_percent_of_the_mean_size": 2.2, "mean_absolute_difference_in_changes_between_members_as_percent_of_their_mean_size": 11.1}}}, {"quantity": "the barrier from the shallow state to the deep state, in eV", "methods_and_checks": ["Plane-wave PAW DFT in VASP 6.6.1, with its usual datasets at 450 eV. rev-vdW-DF2 made the structures, from the proposals of the learned potential PET-MAD. RPBE, BEEF-vdW and r²SCAN+rVV10 are single points on those, with all lengths scaled to each one's own lattice. The face is an ideal one, in a small cell with no other defect, and energies are electronic unless they say otherwise. The shallow zone is the first 2 to 3 Å under the face, and the deep one the next as many. The values are for one atom going under, while any others stay on the face. Our check against measurements, mostly quoted ones, had only lone atoms in pure metals, with no halogen and only two on a lattice site. It added the interstitials' zero-point energies. For the deepest H's energy against the enthalpy of solution in the bulk, in 14 cases (H), rev-vdW-DF2 was off by a mean 0.11 eV (24% of their mean size), and by 21% in the changes between them, which met our mark. The first figure is 42% in RPBE, 52% in BEEF-vdW and 23% in r²SCAN+rVV10. For the face's state against the deepest, beside the enthalpy of segregation, in 15 cases (C, S, Si and H), rev-vdW-DF2 was off by a mean 0.29 eV (23% of their mean size), and by 56% in the changes between them, which missed our mark. The first figure is 25% in RPBE, 25% in BEEF-vdW and 30% in r²SCAN+rVV10. Those on a lattice site were off by 0.70 eV (50%) and 0.75 eV (79%), against measurements that we had marked beforehand as weak. For the barriers against measured ones, most of which are of diffusion in the bulk and were set beside the inner hop's, in 15 cases (C, H, N and O), rev-vdW-DF2 was off by a mean 0.24 eV (18% of their mean size), and by 34% in the changes between them, which missed our mark. The first figure is 17% in RPBE, 19% in BEEF-vdW and 19% in r²SCAN+rVV10."], "members": [{"member": "5.2 on each nm²", "note": "The state on the face isn't the lowest that was found. A structure with two guests bonded lies 0.39 eV lower, in rev-vdW-DF2 on the structures' mesh, and such structures weren't sought for themselves.", "rev-vdW-DF2": 2.94, "RPBE": 2.86, "BEEF-vdW": 2.84, "r²SCAN+rVV10": 3.16}, {"member": "10.3 on each nm²", "note": "The state on the face isn't the lowest that was found. A structure with two guests bonded lies 1.70 eV lower, in rev-vdW-DF2 on the structures' mesh, and such structures weren't sought for themselves.", "rev-vdW-DF2": 2.21, "RPBE": 1.98, "BEEF-vdW": 2.0, "r²SCAN+rVV10": 2.25}], "agreement": {"margin": 0.05, "all methods": {"on_each_member's_sign": {"agree": 2, "disagree": 0}, "on_each_pair's_order": {"agree": 1, "disagree": 0}}, "RPBE against rev-vdW-DF2": {"on_each_member's_sign": {"agree": 2, "disagree": 0}, "on_each_pair's_order": {"agree": 1, "disagree": 0}, "mean_difference": -0.155, "mean_absolute_difference_as_percent_of_the_mean_size": 6.0, "mean_absolute_difference_in_changes_between_members_as_percent_of_their_mean_size": 20.5}, "BEEF-vdW against rev-vdW-DF2": {"on_each_member's_sign": {"agree": 2, "disagree": 0}, "on_each_pair's_order": {"agree": 1, "disagree": 0}, "mean_difference": -0.155, "mean_absolute_difference_as_percent_of_the_mean_size": 6.0, "mean_absolute_difference_in_changes_between_members_as_percent_of_their_mean_size": 15.1}, "r²SCAN+rVV10 against rev-vdW-DF2": {"on_each_member's_sign": {"agree": 2, "disagree": 0}, "on_each_pair's_order": {"agree": 1, "disagree": 0}, "mean_difference": 0.13, "mean_absolute_difference_as_percent_of_the_mean_size": 5.0, "mean_absolute_difference_in_changes_between_members_as_percent_of_their_mean_size": 24.7}}}]}